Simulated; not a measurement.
{"formula": "LaPt2SnSi", "space_group": "P4/nmm", "property": "phonon spectrum", "method": {"name": "harmonic phonons by finite displacements in r²SCAN", "program": "Our DFT code for the forces and phonopy 4.13 for the interpolation, with our own scripts for the force constants and sums", "known_error": "In our tests of r²SCAN, 11 of 136 crystals with a measured structure had an imaginary mode, and in 7 crystals whose lowest mode was at 20i to 73i cm⁻¹, VASP's lay within 9 cm⁻¹ of it."}, "notes": ["The force constants are from frozen waves at 8 distinct wavevectors, on a superlattice that is at least 12 Å across.", "The electrons are smeared by 0.15 eV, which weakens any anomaly that comes from the Fermi surface.", "The zone's boundary is listed only where a wave doubles the cell.", "In a metal an imaginary mode can depend on the functional: in our test on a compound without moments, one of about 70i cm⁻¹ in r²SCAN was a real 75 in PBEsol.", "The k-points can move a metal's low modes far: in our tests a denser mesh raised one by half in one metal, and made a large imaginary one real in another.", "The dispersion's lines are in the reciprocal axes of the conventional cell, and run from Γ up to the wave that doubles the primitive cell. A point with * is interpolated, which is least sure for the lowest branches, and can make a real mode imaginary.", "A negative frequency is an imaginary one.", "Wavevectors q are in the reciprocal axes of the conventional cell.", "The values leave out spin–orbit coupling."], "caution": "Some of these results are doubtful; see the notes after them.", "structure": {"origin_choice": 2, "cell": {"a": 4.379, "c": 10.595}, "sites": [["La", "2c", 0.25, 0.25, 0.2334], ["Pt", "2a", 0.75, 0.25, 0], ["Pt", "2c", 0.25, 0.25, 0.6608], ["Sn", "2b", 0.75, 0.25, 0.5], ["Si", "2c", 0.25, 0.25, 0.8853]], "relaxed_in": "r²SCAN", "starting_structure": "a calculated one from the Open Quantum Materials Database"}, "values": {"has_imaginary_modes": true, "most_imaginary_frequency_cm-1": -53, "most_imaginary_at": "q = (1/4, 1/4, 0)", "highest_frequency_cm-1": 367, "optical_frequencies_at_gamma_cm-1": [26, 26, 60, 60, 64, 64, 72, 84, 84, 96, 97, 97, 111, 112, 113, 114, 124, 124, 159, 181, 181, 258, 258, 280, 280, 347, 366], "frequencies_at_zone_boundary_cm-1": {"X": [-53, -53, -14, -14, 64, 64, 65, 65, 73, 73, 93, 93, 94, 94, 100, 100, 108, 108, 143, 143, 154, 154, 164, 164, 251, 251, 269, 269, 345, 345], "R": [-52, -52, -16, -16, 64, 64, 64, 64, 82, 82, 87, 87, 94, 94, 102, 102, 107, 107, 145, 145, 154, 154, 164, 164, 251, 251, 269, 269, 346, 346], "Z": [22, 22, 36, 36, 44, 44, 49, 68, 68, 70, 72, 92, 92, 92, 92, 97, 113, 114, 124, 124, 127, 158, 181, 181, 260, 260, 281, 281, 346, 367], "M": [52, 52, 52, 52, 60, 60, 83, 83, 89, 89, 89, 89, 100, 100, 101, 101, 102, 102, 113, 113, 149, 149, 185, 185, 249, 249, 261, 261, 334, 334], "A": [52, 52, 61, 61, 61, 61, 78, 78, 87, 87, 93, 93, 94, 94, 99, 99, 103, 103, 118, 118, 148, 148, 185, 185, 254, 254, 261, 261, 335, 335]}, "dispersion_cm-1": {"(ζ, 0, 0)": {"ζ = 0": [0, 0, 0, 26, 26, 60, 60, 64, 64, 72, 84, 84, 96, 97, 97, 111, 112, 113, 114, 124, 124, 159, 181, 181, 258, 258, 280, 280, 347, 366], "ζ = 1/4*": [-28, -18, -13, 45, 49, 56, 63, 65, 68, 74, 90, 92, 92, 95, 95, 104, 107, 112, 125, 133, 142, 155, 174, 178, 251, 263, 272, 278, 344, 358], "ζ = 1/2": [-53, -53, -14, -14, 64, 64, 65, 65, 73, 73, 93, 93, 94, 94, 100, 100, 108, 108, 143, 143, 154, 154, 164, 164, 251, 251, 269, 269, 345, 345]}, "(ζ, ζ, 0)": {"ζ = 0": [0, 0, 0, 26, 26, 60, 60, 64, 64, 72, 84, 84, 96, 97, 97, 111, 112, 113, 114, 124, 124, 159, 181, 181, 258, 258, 280, 280, 347, 366], "ζ = 1/4": [-53, 18, 44, 48, 64, 65, 69, 73, 75, 75, 90, 92, 95, 96, 100, 104, 107, 110, 110, 140, 153, 154, 162, 184, 256, 258, 269, 273, 341, 351], "ζ = 1/2": [52, 52, 52, 52, 60, 60, 83, 83, 89, 89, 89, 89, 100, 100, 101, 101, 102, 102, 113, 113, 149, 149, 185, 185, 249, 249, 261, 261, 334, 334]}, "(0, 0, ζ)": {"ζ = 0": [0, 0, 0, 26, 26, 60, 60, 64, 64, 72, 84, 84, 96, 97, 97, 111, 112, 113, 114, 124, 124, 159, 181, 181, 258, 258, 280, 280, 347, 366], "ζ = 1/4*": [15, 15, 29, 30, 30, 52, 52, 67, 67, 72, 85, 87, 87, 96, 96, 101, 113, 114, 123, 124, 124, 158, 181, 181, 259, 259, 280, 280, 346, 366], "ζ = 1/2": [22, 22, 36, 36, 44, 44, 49, 68, 68, 70, 72, 92, 92, 92, 92, 97, 113, 114, 124, 124, 127, 158, 181, 181, 260, 260, 281, 281, 346, 367]}}, "density_of_states": {"bin_width_cm-1": 20, "percent_of_modes": [1, 3, 7, 14, 18, 13, 4, 8, 4, 3, 0, 0, 5, 8, 0, 0, 2, 5, 1], "percent_imaginary": 4.7}, "mean_frequency_cm-1": null, "zero_point_energy_meV_per_atom": null, "vibrational_entropy_J_per_K_mol_atoms": null, "isochoric_heat_capacity_J_per_K_mol_atoms": null}, "ground_state": {"method": "r²SCAN", "program": "our DFT code", "energy_above_hull_meV_per_atom": 0, "magnetic_order": "none"}, "notes_on_the_results": {"notes": ["The imaginary modes weren't calculated again with more k-points, although too few can make one where the bands are steep.", "There are imaginary modes at 4 of the 8 wavevectors that were calculated. The lowest calculated mode is 53i cm⁻¹ at q = (1/4, 1/4, 0). It has 96% of its kinetic energy on Pt, and moves the atoms mostly perpendicular to c. Pt moves furthest. So the crystal, as calculated, would distort at 0 K, unless zero-point motion prevents it. Heat can make such a structure stable, which harmonic phonons can't show.", "The sums over the modes don't count as values, since they need every mode to be real. With every imaginary mode, which is 4.7% of all, taken as a real one of the same size, the sums over the zone give a mean frequency of 133 cm⁻¹, a zero-point energy of 24.7 meV per atom, and at 298 K an entropy of 42.3 and a heat capacity of 23.8 J/(K·mol of atoms). The lowest gap in the spectrum runs from 185 to 247 cm⁻¹."]}, "run_times": {"this_property": ["Our DFT code, r²SCAN single point (10 atoms, 512 k-points): 16 s on 4 vCPUs (AMD EPYC).", "Our DFT code, r²SCAN single point, 41 runs: from 17 s (10 atoms, 512 k-points) to 2.1 min (40 atoms, 128 k-points) on 16 vCPUs (AMD EPYC), summing to 36 min.", "phonopy, phonon spectrum and thermal properties from given force constants (10 atoms): 2 s on 4 vCPUs (AMD EPYC).", "phonopy, phonon density of states from given force constants (10 atoms): 2 s on 4 vCPUs (AMD EPYC).", "phonopy, phonon dispersion from given force constants (10 atoms): 2 s on 4 vCPUs (AMD EPYC).", "Together these used 9.7 vCPU-hours."]}}